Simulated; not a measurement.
{"formula": "Mn2GeS4", "space_group": "Pnma", "property": "magnetocrystalline anisotropy and orbital moments", "method": {"name": "r²SCAN with spin–orbit coupling, in the projected form, by second variation, without the spins' canting", "program": "dft", "known_error": "On insulators with first-row d³ or high-spin d⁵ ions in our tests, it missed the measured anisotropy by up to 0.35 meV per magnetic atom. On eight of those in the DFT code, second variation missed by up to 0.13 meV, which was half of that crystal's measured value, and gave the wrong sign for one with a tiny anisotropy. r²SCAN has no unique form for spins that can tilt. On 60 random magnets with small cells, in the DFT code but with older PAW data and coarser k-meshes, the spin–orbit part in its multicollinear form, which we trust less, differed from the projected form's by a median of 21%, and had the other sign for 6."}, "notes": ["In the calculated order, spins are parallel out to 3.92 Å, and opposed in all of the Mn1–Mn2 pairs at 4.55 Å and in all at 4.60 Å. An element's sites are numbered as they come in the structure. The real crystal's pattern can be another.", "The anisotropy is for 0 K, and includes the dipolar energy. We haven't tested the orbital moments against measurements.", "The remaining notes are on the crystal's structure and ground state.", "r²SCAN can choose the wrong magnetic order, or give one to a crystal that really has none."], "caution": "Some of these results are doubtful; see the notes after them.", "structure": {"cell": {"a": 12.717, "b": 7.403, "c": 6.021}, "sites": [["Mn", "4a", 0, 0, 0], ["Mn", "4c", 0.2287, 0.25, 0.4933], ["Ge", "4c", 0.4105, 0.25, 0.9146], ["S", "4c", 0.0702, 0.25, 0.7426], ["S", "4c", 0.4073, 0.25, 0.2789], ["S", "8d", 0.1677, 0.5157, 0.2495]], "relaxed_in": "r²SCAN", "starting_structure": "a calculated one from the Materials Project"}, "values": {"anisotropy_constant_MJ_per_m3": 0.0019, "anisotropy_energy_meV_per_magnetic_atom": 0.0009, "easy_axis": "c", "hard_axis": "a", "direction_is_clear_of_the_known_error": false, "orbital_moments_μB": {"spins along c": {"Mn1": 0.005, "Mn2": 0.006}, "spins along b": {"Mn1": 0.005, "Mn2": 0.005}}}, "ground_state": {"method": "r²SCAN", "program": "dft", "energy_above_hull_meV_per_atom": 0, "magnetic_order": "antiferromagnetic"}, "notes_on_the_results": {"notes": ["Spin–orbit coupling is added to the collinear state by second variation. In r²SCAN the spin moments within atomic spheres are Mn1 ±4.35, Mn2 ±4.31, S1 ±0.03, S2 ±0.06 μB. Without spin–orbit coupling, and on a rough k-mesh, the gap is about 1.2 eV.", "The easiest direction comes out as c. Spins along b cost 0.0009 meV per magnetic atom more, and along a, the hardest, 0.0192. The barrier between the first two is K = 0.0019 MJ/m³, to within about 0.0001 from the k-points and their smearing. K is less than semilocal functionals usually miss by in an insulator, so which direction is easier isn't settled.", "In meV per magnetic atom, the energy along b less that along c is made of +0.041 from spin–orbit coupling in second variation and −0.040 from the dipolar fields between the atoms (without a sample's shape). Half the change in each element's spin–orbit energy is Mn +0.026, Ge +0.004, S +0.011. That splits what two elements cause together equally between them, and would add up to the first part if second order were exact.", "Orbital moments are means over a site's atoms, projected on orthogonalised (Löwdin) atomic orbitals, in second variation, and positive where parallel to the atom's spin.", "The dipolar part is summed over the spin density of the run without spin–orbit coupling. It leaves out each atom's field on itself, taking an atom to be all the points that lie nearest to it. With touching spheres as the atoms, it would be −0.039 meV per magnetic atom, in place of −0.040.", "In its projected form, r²SCAN sees the spin density only along the direction that is being tested, so a tilt of the spins away from that direction has no exchange field. Symmetry lets the spins cant when they lie along some of these directions. The projected form leaves out the energy of that canting, which can exceed the whole anisotropy, and reverse its sign. Second variation in the multicollinear form, which includes canting but can also give an ion a false anisotropy, above all one of spin ½, would make the whole energy along b less that along c +0.0113 meV per magnetic atom, in place of +0.0009.", "The finest k-mesh has 144 points, with a smearing of 0.05 eV. The directions are compared by their free energies at that smearing. The PAW data and the cutoff, of 528 eV, are the defaults of the DFT code.", "The remaining notes are on the crystal's structure and ground state.", "Without a U, the gap in r²SCAN of a compound with moments on an open d shell can be several times too narrow."]}, "run_times": {"this_property": ["r²SCAN single point (28 atoms, 18 k-points, spin-polarised): 15 s on 8 vCPUs (Intel Xeon).", "NumPy and SciPy, dipolar sum over the spin density: 18 s on 8 vCPUs (Intel Xeon).", "r²SCAN single point with force-theorem magnetic anisotropy, continued from the converged state, 3 runs (28 atoms, 18 k-points, spin-polarised): from 51 s to 3.6 min (144-point k-mesh for the non-self-consistent bands) on 8 vCPUs (Intel Xeon), summing to 6.9 min.", "Together these used 60 vCPU-minutes."]}}